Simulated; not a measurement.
{"subject": "A step of wet etching: the Al–N bond of Al(OH)F(H₂O)–NHAl(OH)₂(H₂O), attacked in water by HF with H₃O⁺, with 3 further water molecules", "context": "The cluster is a free molecule that stands for one site of AlN, with no lattice to hold it. A metal starts with at most four neighbours here, fewer than it has in many solids, and so may react far more easily than its film. Its levels include its uptake of water, which is taken to be fast, so they aren't like for like with a nonmetal's. It can take up only the case's own few waters, which it shares with any second metal, so it may still have too few. The etchant is met in acidified HF. Clusters and etchants are crossed systematically, so this needn't be a workable etch, and one step's rate isn't a film's etch rate.", "cluster_smiles": "[OH][Al]([OH])(<-[OH2])[NH:2][Al:1]([OH])(<-[OH2])[F]", "etchant_smiles": "[FH:3].[OH3+]", "numbered_atoms": "1 is the centre, 2 leaves it, and 3 or an atom like it attacks. Protons on N, O, S and halogens are free to move, so the names are of the starting forms.", "total_charge": 1, "method": {"search": "A learned potential (OrbMol-v2), with a correction for the solvent that we fitted to DFT, searched at random for the complexes, intermediates and saddles, with protons passing directly or by way of the other molecules. It kept only paths on which the named etchant breaks the named bond, though a water may bind the centre too, and which leave the cluster's other bonds whole. So an attack by another of the molecules, on another bond or on a capping group may be faster. It also left out structures with a further bridge to a metal, which can be much lower. Most of that search ran on a quicker network that we taught to copy the potential, which then refined the lowest. A second search tried more of the waters on each metal, and other ways of sharing them and their protons, at the minima and saddles of the likelier paths, and a third did so again at those that then seemed to decide the barrier. DFT converged those that seemed clearly lower, and ωB97M-V chose among them. B3LYP-D4 binds each of a metal's ligands about 10 kJ/mol more weakly than ωB97M-V. That, and its liking for H₃O⁺, were then allowed for in choosing those forms, the paths and the side wells. All structures are closed shells, so no path by way of radicals, or of the solid's own electrons and holes, was searched.", "structures_and_vibrations": "B3LYP-D4 in PySCF, in a C-PCM continuum of water with SMD's radii (but at least 2 Å for metals), then converged the lowest candidates, followed each saddle downhill to both its ends by relaxations in short steps, and gave the vibrations, by differences of its forces. Its basis is def2-SVP on H to F, and def2-TZVP on heavier atoms without the main groups' f functions, with diffuse functions on N, chalcogens and halogens. Every structure, vibration and energy here is from DFT or beyond. ", "energies": "Final energies are single points by PySCF, in the def2-TZVPD basis with density fitting, in SMD's continuum of water at 25 °C, with SMD18's radii for Br and I and at least 2 Å for each metal. Elements past Kr have def2's scalar-relativistic core potentials, and there is no other relativity, no spin–orbit coupling and no counterpoise correction. The second continuum is C-PCM, with 1.2 times the van der Waals radii (1.32 Å for H, and at least 2.4 Å for metals) and no surface tensions. The values in a vacuum are on the same structures. There most ions with two or more negative charges don't bind their last electrons, which only the basis holds in. CCSD(T) is a composite estimate of its basis limit in a vacuum, with ωB97M-V's solvation energy added: Hartree–Fock in quadruple zeta, MP2's correlation extrapolated from triple and quadruple zeta (both by PySCF), and Psi4's DLPNO-CCSD(T) less its local MP2 in triple zeta, with its normal cut-offs, but for a tight one on pairs and looser ones on triples. The bases are jun-cc-pV(n+d)Z for H, B to F and Al to Cl, cc-pwCVnZ for the d block, and aug-cc-pwCVnZ less its highest diffuse shell for the heavier p block, with core potentials from Cu on. The d block's outer cores and the heavier p block's d shells are correlated, and other cores are frozen. On 14 small reactions of ours, the local approximation was 0.014 eV (0.6% of their mean size) from canonical CCSD(T) on average, and at most 0.04 eV (3%), and bound every complex a little too weakly.", "charges_and_bond_orders": "Charges, Wiberg's bond orders (both in intrinsic atomic orbitals) and frontier levels are ωB97M-V's in SMD. Atoms are numbered by their lines in that point's own structure, and angles are in degrees.", "free_energies": "A free energy adds to each method's energy the zero-point and thermal terms of a rigid rotor and harmonic oscillator, with Grimme's free-rotor entropy for soft modes, at 1 mol/L. Each state is the lowest arrangement that was found for it, with no symmetry number or entropy of conformers, so values are for one bond. Changes of conformer and of hydrogen bonds, the moves of protons away from an intermediate's centre or within the reactants' and products' complexes, and a metal's uptake of water are all taken to be fast.", "barriers_and_rates": "The barrier is the largest rise in free energy along the path, from the separate reactants, their complex, or any intermediate that is reached before that rise's top. B3LYP-D4, with estimated thermal terms, judges which minima off the path are so reached. But where such a minimum seemed deep enough to raise the barrier, and its way in lay within about 30 kJ/mol of that top, ωB97M-V at 25 °C settles it for all methods. Every method's barrier is along the path that is lowest by ωB97M-V, which needn't be its own lowest. Rates are Eyring's, with no tunnelling or recrossing. The continuum is that of pure water at 25 °C at every temperature, which is a rough stand-in for a hot or concentrated bath, and its own entropy is counted in the energy. Bringing molecules together costs a gas's entropy here, so a barrier from the separate reactants probably grows too fast with temperature, by roughly 15 kJ/mol in 100 K, and these rates give no reliable activation energy."}, "known_errors": "These calculations missed their check against measurements, in every method. On 31 measured rates of molecules in water, ωB97M-V's barriers are 13 kJ/mol (17%) off on average, which is over a hundredfold in rate. It orders 49 of 53 clearly different pairs of molecules' rates rightly, but its differences are about as far off as the measured ones are large. Against 19 etch rates of Si, Ge and their compounds, each taken as one site's barrier, it's 27 kJ/mol (30%) off, and orders only 16 of 21 clear pairs rightly, so it doesn't predict selectivities. Its 22 activation energies are 30 kJ/mol (51%) too low on average. No molecule tested an oxidation, fluoride's attack on Si, or any bond of Si or Ge but Si–O, and nothing tested HfO₂, ZrO₂, a low-k film or any III–V compound but AlN. For metals, ωB97M-V's barriers are 15 kJ/mol (29%) too low on average for eight exchanges on dissolved Al and Ga. Against nine etch rates of metals' oxides they are 44 (54%) too low, and order only 8 of 14 clear pairs rightly. In our own tests, three new searches in place of the one, with an earlier and less thorough way of following them up, moved 102 barriers by 4 kJ/mol (6%) on average, 13 of them by over 10, and by at most 26. Converging and vibrating the structures again in a triple-zeta basis on every atom moved 21 smaller cases' barriers by 1.2 kJ/mol (1.4%) on average, and by at most 4. The forces leave out the grid's response. Adding it, on a finer grid, moved 34 structures' free energies by 0.3 kJ/mol on average (0.4% of a typical barrier), and by at most 3.", "separate_reactants": {"about": "The zero of every level is the cluster alone at 1 mol/L, and the etchant together with its waters at 1 mol/L, each in the continuum. That leaves out the coming together of HF and H₃O⁺ from a dilute bath, whose free energy is +21 kJ/mol by ωB97M-V at 1 mol/L, from three waters round each. The cluster's form has NH₂(Al)(Al) and OH(Al) in place of the named form's NH(Al)(Al) and OH₂(Al), since none was found that is clearly lower by ωB97M-V. Its metal has taken up no more water there, so the other levels include any that it then binds.", "cluster": {"centre": "Al6", "centre's_charge": 1.6, "centre's_neighbours": [{"atoms": "Al6–N5", "group": "NH₂(Al), which leaves", "length_ang": 1.918, "bond_order": 0.45, "charge": -1.07, "hydrogen_bonds_accepted": 0}, {"atoms": "Al6–O7", "group": "OH", "length_ang": 1.773, "bond_order": 0.55, "charge": -0.91, "hydrogen_bonds_accepted": 1, "angle_from_the_leaving_atom": 101}, {"atoms": "Al6–O8", "group": "OH", "length_ang": 1.739, "bond_order": 0.66, "charge": -0.99, "hydrogen_bonds_accepted": 0, "angle_from_the_leaving_atom": 112}, {"atoms": "Al6–F9", "group": "F", "length_ang": 1.705, "bond_order": 0.56, "charge": -0.66, "hydrogen_bonds_accepted": 0, "angle_from_the_leaving_atom": 108}], "highest_filled_eV": -10.97, "lowest_empty_eV": 0.445}, "etchant_with_its_waters": {"molecules": "HF + H₃O⁺ + 3 H₂O", "highest_filled_eV": -12.274, "imaginary_modes_counted_as_real_per_cm": ["30i"]}}, "mechanism": "binding first: the metal takes a new group, beside its waters or in place of one, and the bond breaks afterwards", "lowest_path_found": [{"point": "the reactants' complex", "molecules": "Al₂H₁₄NO₇F²⁺ + F⁻ + 2 H₂O", "free_energy_at_25_C_kJ_per_mol": {"ωB97M-V": -64.4, "PBE0-D3(BJ)": -55.2, "r²SCAN-D4": -63.6, "LC-ωPBE-D3(BJ)": -62.0, "ωB97M-V in C-PCM": -77.3}, "energy_without_thermal_terms_by_ωB97M-V_kJ_per_mol": -151.7, "centre": "Al6", "centre's_charge": 1.6, "centre's_neighbours": [{"atoms": "Al6–N5", "group": "NH₂(Al), which leaves", "length_ang": 1.897, "bond_order": 0.47, "charge": -1.05, "hydrogen_bonds_accepted": 0}, {"atoms": "Al6–O7", "group": "OH", "length_ang": 1.763, "bond_order": 0.57, "charge": -0.94, "hydrogen_bonds_accepted": 1, "angle_from_the_leaving_atom": 107}, {"atoms": "Al6–O8", "group": "OH", "length_ang": 1.762, "bond_order": 0.57, "charge": -0.93, "hydrogen_bonds_accepted": 1, "angle_from_the_leaving_atom": 101}, {"atoms": "Al6–F9", "group": "F", "length_ang": 1.702, "bond_order": 0.58, "charge": -0.65, "hydrogen_bonds_accepted": 0, "angle_from_the_leaving_atom": 112}]}, {"point": "saddle 1", "what": "Between the two ends of its descents, Al6–F10 forms.", "unstable_mode_per_cm": "44i", "that_mode_mostly_changes": ["Al6–F10"], "free_energy_at_25_C_kJ_per_mol": {"ωB97M-V": -57.7, "PBE0-D3(BJ)": -42.1, "r²SCAN-D4": -54.8, "LC-ωPBE-D3(BJ)": -51.5, "ωB97M-V in C-PCM": -63.2}, "energy_without_thermal_terms_by_ωB97M-V_kJ_per_mol": -139.1, "centre": "Al6", "centre's_charge": 1.54, "centre's_neighbours": [{"atoms": "Al6–N5", "group": "NH₂(Al), which leaves", "length_ang": 1.906, "bond_order": 0.47, "charge": -1.04, "hydrogen_bonds_accepted": 0}, {"atoms": "Al6–O7", "group": "OH", "length_ang": 1.776, "bond_order": 0.54, "charge": -0.93, "hydrogen_bonds_accepted": 1, "angle_from_the_leaving_atom": 110}, {"atoms": "Al6–O8", "group": "OH", "length_ang": 1.743, "bond_order": 0.66, "charge": -0.98, "hydrogen_bonds_accepted": 0, "angle_from_the_leaving_atom": 115}, {"atoms": "Al6–F9", "group": "F", "length_ang": 1.735, "bond_order": 0.5, "charge": -0.64, "hydrogen_bonds_accepted": 1, "angle_from_the_leaving_atom": 102}, {"atoms": "Al6–F10", "group": "F", "length_ang": 2.801, "bond_order": 0.09, "charge": -0.64, "hydrogen_bonds_accepted": 1, "angle_from_the_leaving_atom": 76}], "other_changing_bonds": [{"atoms": "O1–H25", "length_ang": 1.205, "bond_order": 0.42}]}, {"point": "intermediate 1", "what": "an intermediate with the bond whole, and a new group other than water on the metal", "molecules": "Al₂H₁₂NO₆F₂⁺ + 3 H₂O", "free_energy_at_25_C_kJ_per_mol": {"ωB97M-V": -88.6, "PBE0-D3(BJ)": -75.7, "r²SCAN-D4": -84.8, "LC-ωPBE-D3(BJ)": -79.0, "ωB97M-V in C-PCM": -102.8}, "energy_without_thermal_terms_by_ωB97M-V_kJ_per_mol": -177.8, "centre": "Al6", "centre's_charge": 1.52, "centre's_neighbours": [{"atoms": "Al6–N5", "group": "NH₂(Al), which leaves", "length_ang": 2.0, "bond_order": 0.4, "charge": -1.04, "hydrogen_bonds_accepted": 0}, {"atoms": "Al6–O7", "group": "OH₂", "length_ang": 1.942, "bond_order": 0.36, "charge": -0.72, "hydrogen_bonds_accepted": 0, "angle_from_the_leaving_atom": 93}, {"atoms": "Al6–O8", "group": "OH₂", "length_ang": 1.964, "bond_order": 0.34, "charge": -0.71, "hydrogen_bonds_accepted": 0, "angle_from_the_leaving_atom": 92}, {"atoms": "Al6–F9", "group": "F", "length_ang": 1.756, "bond_order": 0.48, "charge": -0.7, "hydrogen_bonds_accepted": 0, "angle_from_the_leaving_atom": 94}, {"atoms": "Al6–F10", "group": "F", "length_ang": 1.788, "bond_order": 0.42, "charge": -0.64, "hydrogen_bonds_accepted": 1, "angle_from_the_leaving_atom": 96}, {"atoms": "Al6–O12", "group": "OH₂", "length_ang": 2.025, "bond_order": 0.31, "charge": -0.69, "hydrogen_bonds_accepted": 0, "angle_from_the_leaving_atom": 178}]}, {"point": "saddle 2", "what": "Between the two ends of its descents, Al6–N5 breaks.", "unstable_mode_per_cm": "231i", "that_mode_mostly_changes": ["N5–Al6"], "free_energy_at_25_C_kJ_per_mol": {"ωB97M-V": -35.4, "PBE0-D3(BJ)": -14.9, "r²SCAN-D4": -31.4, "LC-ωPBE-D3(BJ)": -22.8, "ωB97M-V in C-PCM": -48.1}, "energy_without_thermal_terms_by_ωB97M-V_kJ_per_mol": -126.2, "centre": "Al6", "centre's_charge": 1.58, "centre's_neighbours": [{"atoms": "Al6–N5", "group": "NH₂(Al), which leaves", "length_ang": 2.802, "bond_order": 0.11, "charge": -1.05, "hydrogen_bonds_accepted": 1}, {"atoms": "Al6–O7", "group": "OH", "length_ang": 1.785, "bond_order": 0.52, "charge": -0.89, "hydrogen_bonds_accepted": 2, "angle_from_the_leaving_atom": 78}, {"atoms": "Al6–O8", "group": "OH", "length_ang": 1.774, "bond_order": 0.55, "charge": -0.91, "hydrogen_bonds_accepted": 1, "angle_from_the_leaving_atom": 77}, {"atoms": "Al6–F9", "group": "F", "length_ang": 1.73, "bond_order": 0.53, "charge": -0.68, "hydrogen_bonds_accepted": 0, "angle_from_the_leaving_atom": 179}, {"atoms": "Al6–F10", "group": "F", "length_ang": 1.711, "bond_order": 0.54, "charge": -0.67, "hydrogen_bonds_accepted": 0, "angle_from_the_leaving_atom": 76}]}, {"point": "the products' complex", "molecules": "AlH₈O₄F₂⁺ + AlH₈NO₄ + H₂O", "free_energy_at_25_C_kJ_per_mol": {"ωB97M-V": -155.2, "PBE0-D3(BJ)": -130.9, "r²SCAN-D4": -152.6, "LC-ωPBE-D3(BJ)": -143.1, "ωB97M-V in C-PCM": -173.6}, "energy_without_thermal_terms_by_ωB97M-V_kJ_per_mol": -238.5, "centre": "Al6", "centre's_charge": 1.53, "centre's_neighbours": [{"atoms": "Al6–N5", "group": "NH₃(Al), which leaves", "length_ang": 5.682, "bond_order": 0, "charge": -0.8, "hydrogen_bonds_accepted": 0}, {"atoms": "Al6–O7", "group": "OH₂", "length_ang": 1.944, "bond_order": 0.35, "charge": -0.72, "hydrogen_bonds_accepted": 0}, {"atoms": "Al6–O8", "group": "OH₂", "length_ang": 1.914, "bond_order": 0.38, "charge": -0.73, "hydrogen_bonds_accepted": 0}, {"atoms": "Al6–F9", "group": "F", "length_ang": 1.78, "bond_order": 0.43, "charge": -0.65, "hydrogen_bonds_accepted": 1}, {"atoms": "Al6–F10", "group": "F", "length_ang": 1.748, "bond_order": 0.48, "charge": -0.7, "hydrogen_bonds_accepted": 0}, {"atoms": "Al6–O11", "group": "OH₂", "length_ang": 2.003, "bond_order": 0.31, "charge": -0.69, "hydrogen_bonds_accepted": 0}, {"atoms": "Al6–O13", "group": "OH₂", "length_ang": 1.922, "bond_order": 0.38, "charge": -0.74, "hydrogen_bonds_accepted": 0}], "imaginary_modes_counted_as_real_per_cm": ["31i"]}], "barrier": {"at_25_C_kJ_per_mol": {"ωB97M-V": 53.2, "PBE0-D3(BJ)": 60.8, "r²SCAN-D4": 53.4, "LC-ωPBE-D3(BJ)": 56.2, "ωB97M-V in C-PCM": 54.7}, "range_over_the_methods_kJ_per_mol": 7.6, "that_range_as_percent_of_ωB97M-V's_barrier": 14, "by_ωB97M-V_it_runs": "from intermediate 1 to saddle 2", "its_parts_by_ωB97M-V_kJ_per_mol": {"energy_in_a_vacuum": 174.4, "the_continuum": -122.9, "zero_point_energy": -1.3, "thermal_enthalpy": -2.2, "minus_T_times_entropy": 5.1}, "the_same_rise_by_the_structures'_B3LYP-D4_kJ_per_mol": 69.6}, "rates": [{"celsius": 25, "barrier_by_ωB97M-V_kJ_per_mol": 53.2, "log10_of_the_rate_per_second_with_1_mol_per_L_of_etchant_with_its_parts_together": {"ωB97M-V": 3.5, "PBE0-D3(BJ)": 2.1, "r²SCAN-D4": 3.4, "LC-ωPBE-D3(BJ)": 2.9, "ωB97M-V in C-PCM": 3.2}}, {"celsius": 80, "barrier_by_ωB97M-V_kJ_per_mol": 54.0, "log10_of_the_rate_per_second_with_1_mol_per_L_of_etchant_with_its_parts_together": {"ωB97M-V": 4.9, "PBE0-D3(BJ)": 3.8, "r²SCAN-D4": 4.8, "LC-ωPBE-D3(BJ)": 4.4, "ωB97M-V in C-PCM": 4.7}}], "net_reaction": {"about": "That bond's reaction with the neutral reagent, between separate molecules in the continuum with no explicit water, each at 1 mol/L but for water, which is pure. The form of [OH][Al]([OH])(<-[OH2])[NH][Al]([OH])(<-[OH2])[F] that is used has NH₂(Al)(Al) and OH(Al) in place of the named form's NH(Al)(Al) and OH₂(Al), since none was found that is clearly lower by ωB97M-V. The form of [NH2][Al]([OH])([OH])<-[OH2] that is used has NH₃(Al) and OH(Al) in place of the named form's NH₂(Al) and OH₂(Al), since none was found that is clearly lower by ωB97M-V. Against eight measured equilibria, ωB97M-V's net reactions are 28 kJ/mol (109%) too favourable for the four in which HF replaces a borate's OH, and 6 (47%) off on average for the rest. Against the NBS tables (Wagman et al., J. Phys. Chem. Ref. Data 11, Suppl. 2, 1982), ωB97M-V in SMD hydrates a lone HF 14 kJ/mol (43%) too weakly, and a water 4 kJ/mol (16%) too strongly, which by itself makes the side with HF too high.", "smiles": "F + [OH][Al]([OH])(<-[OH2])[NH][Al]([OH])(<-[OH2])[F] >> [NH2][Al]([OH])([OH])<-[OH2] + [OH][Al](<-[OH2])([F])[F]", "free_energy_at_25_C_kJ_per_mol": {"ωB97M-V": -88.9, "PBE0-D3(BJ)": -80.3, "r²SCAN-D4": -86.9, "LC-ωPBE-D3(BJ)": -84.1, "CCSD(T)": -93.5, "ωB97M-V in C-PCM": -79.8}, "energy_without_thermal_terms_by_ωB97M-V_kJ_per_mol": -75.1}, "starts_in_the_search": 10761, "series": ["M(OH)F(H₂O)–NHM(OH)₂(H₂O), in which what changes is the element M", "Al(OH)F(H₂O)–NHAl(OH)₂(H₂O) with each etchant"], "structures_ang": {"the separate cluster": ["O 0.957 2.747 -0.684", "Al 0.878 1.086 -0.197", "O 2.203 0.341 0.637", "O 0.548 0.195 -1.786", "N -0.664 0.599 0.818", "Al -1.328 -1.195 0.680", "O -1.091 -1.520 -1.047", "O -0.530 -2.275 1.784", "F -2.986 -1.183 1.078", "H 1.302 3.404 -0.065", "H 3.103 0.472 0.310", "H -0.138 -0.588 -1.641", "H 0.294 0.703 -2.574", "H -1.426 1.239 0.563", "H -1.068 -2.429 -1.379", "H -0.480 0.797 1.810", "H 0.425 -2.395 1.695"], "the reactants' complex": ["O -1.143 1.524 0.947", "Al -0.455 0.203 -0.227", "O -3.016 -1.242 2.260", "O 1.131 1.275 -0.478", "N 0.401 -0.870 1.192", "Al 2.204 -1.412 0.964", "O 3.134 0.053 0.657", "O 2.090 -2.356 -0.519", "F 2.769 -2.299 2.303", "F -2.079 0.985 3.083", "O -1.272 1.159 -1.733", "O 0.863 2.044 -3.096", "O 0.176 -1.020 -1.611", "O -2.085 -0.802 -0.096", "H -0.604 2.324 1.038", "H -2.566 -1.980 2.699", "H -2.662 -0.406 2.691", "H 1.996 0.933 -0.083", "H -0.171 -1.708 1.346", "H 3.548 0.522 1.395", "H 0.940 -1.628 -1.327", "H 0.317 -0.346 2.070", "H 1.301 1.593 -1.395", "H -1.885 1.872 -1.489", "H -1.555 1.293 1.916", "H -0.631 1.540 -2.390", "H 0.948 2.965 -3.389", "H 1.213 1.503 -3.822", "H -0.497 -1.576 -2.035", "H 2.890 -2.567 -1.020", "H -2.823 -0.554 -0.674", "H -2.477 -1.023 0.824"], "saddle 1": ["O -0.781 1.617 -0.680", "Al -0.305 -0.166 -0.493", "O -1.282 0.120 -4.036", "O -1.478 -0.371 1.037", "N 1.312 0.347 0.501", "Al 1.223 0.953 2.306", "O -0.469 1.157 2.809", "O 2.360 2.203 2.731", "F 1.710 -0.456 3.194", "F 0.213 3.110 0.832", "O 0.195 -2.031 -0.345", "O 1.020 -2.793 2.003", "O -1.843 -0.762 -1.561", "O 0.684 -0.107 -2.197", "H -1.717 1.819 -0.813", "H -1.574 0.999 -4.327", "H -1.339 -0.450 -4.819", "H -1.201 0.227 1.824", "H 1.987 -0.423 0.467", "H -0.812 2.041 2.606", "H 2.203 3.056 2.302", "H 1.759 1.088 -0.048", "H -1.602 -1.267 1.389", "H -0.428 -2.686 -0.696", "H -0.301 2.415 0.085", "H 0.520 -2.370 0.555", "H 1.319 -1.989 2.486", "H 1.791 -3.380 1.976", "H -1.863 -0.474 -2.510", "H -2.724 -0.602 -1.187", "H 1.280 -0.853 -2.375", "H 0.141 0.025 -3.016"], "intermediate 1": ["O -1.602 2.675 -0.001", "Al -1.021 1.220 -0.769", "O -1.123 1.091 -2.504", "O -1.988 -0.201 -0.057", "N 0.746 0.854 -0.245", "Al 1.419 -1.002 0.076", "O 2.086 -1.174 -1.741", "O 0.756 -0.985 1.925", "F 2.998 -0.478 0.636", "F -0.078 -1.836 -0.433", "O 0.473 -0.667 -3.707", "O 2.091 -2.874 0.455", "O -1.677 -0.056 2.526", "O -1.549 2.591 2.692", "H -2.408 3.096 -0.331", "H -1.962 1.263 -2.954", "H -1.443 -1.021 -0.232", "H -2.051 -0.167 0.949", "H 1.384 1.276 -0.929", "H 1.464 -0.996 -2.524", "H 1.375 -0.619 2.575", "H -0.154 -0.660 2.175", "H -1.638 0.926 2.721", "H 0.938 1.370 0.621", "H -0.178 -0.024 -3.305", "H -0.047 -1.451 -3.943", "H 3.050 -3.005 0.387", "H 1.677 -3.596 -0.045", "H -2.222 -0.468 3.214", "H 2.925 -0.727 -1.930", "H -0.695 2.935 2.995", "H -1.546 2.710 1.703"], "saddle 2": ["O -2.570 1.370 -0.554", "Al -0.737 0.588 -0.513", "O -0.043 2.242 0.173", "O -1.301 0.070 1.282", "N 0.977 -0.143 -0.491", "Al 2.056 -0.216 2.094", "O 0.643 -1.298 2.237", "O 1.705 1.506 1.859", "F 2.752 -0.278 3.676", "F 3.314 -0.828 1.108", "O -0.728 1.280 -2.356", "O -1.491 -1.066 -1.206", "O -0.542 -2.961 0.355", "O 1.170 -0.238 -3.357", "H -2.949 1.771 0.246", "H 0.668 2.038 0.896", "H 0.092 -3.566 -0.057", "H -0.597 -0.496 1.751", "H 1.211 -1.131 -0.467", "H 0.505 -1.668 3.122", "H 1.897 2.091 2.605", "H 1.830 0.401 -0.595", "H -2.145 -0.401 1.367", "H -0.070 0.791 -2.932", "H -2.841 1.923 -1.305", "H -0.551 2.229 -2.468", "H -1.170 -1.862 -0.673", "H -2.458 -1.131 -1.258", "H -0.659 2.898 0.535", "H -0.027 -2.455 1.032", "H 1.221 -0.392 -2.375", "H 0.838 -1.069 -3.729"], "the products' complex": ["O -1.179 0.665 2.151", "Al -0.762 -1.047 2.528", "O -0.673 -2.136 1.098", "O -0.375 -1.619 4.155", "N -2.733 -1.458 2.852", "Al 0.373 0.654 -1.412", "O 1.973 0.241 -2.436", "O -1.189 1.026 -0.370", "F 1.391 0.851 0.035", "F -0.553 0.677 -2.895", "O 0.697 2.608 -1.708", "O 1.172 -0.569 2.191", "O 0.136 -1.231 -1.122", "O 2.326 1.415 -4.770", "H -0.543 1.331 2.448", "H -1.436 -2.700 0.915", "H -0.183 -1.600 -0.206", "H 0.545 -1.544 4.439", "H -3.089 -0.935 3.658", "H -2.916 -2.446 3.050", "H -2.046 0.755 -0.731", "H -1.209 0.878 0.653", "H 1.312 -0.045 1.355", "H 0.892 3.156 -0.929", "H 0.032 3.089 -2.227", "H -3.329 -1.204 2.059", "H 2.100 0.689 -3.327", "H 2.817 0.299 -1.961", "H 2.002 2.331 -4.746", "H 0.846 -1.809 -1.439", "H 1.796 -1.311 2.161", "H 1.805 0.990 -5.470"]}, "run_times": ["search by a learned potential (OrbMol-v2) plus a model of solvation (32 atoms): 773 s on 32 vCPUs (AMD EPYC).", "convergence of saddles, with the descents to their ends, by B3LYP-D4 in C-PCM water, in PySCF, 5 runs (32 atoms): 460 to 853 s each on 16 vCPUs (AMD EPYC, Intel Xeon).", "relaxation of the lowest candidates by B3LYP-D4 in C-PCM water, in PySCF, 6 runs (32 atoms): 241 to 570 s each on 16 vCPUs (AMD EPYC, Intel Xeon).", "search by a learned potential (OrbMol-v2) plus a model of solvation, 11 runs (11 to 32 atoms): 48 to 970 s each on 16 vCPUs (AMD EPYC, Intel Xeon).", "vibrations by B3LYP-D4 in C-PCM water, in PySCF, 7 runs (32 atoms): 736 to 1,568 s each on 32 vCPUs (AMD EPYC, Intel Xeon).", "def2-TZVPD single points in PySCF, in four functionals in SMD water, and in ωB97M-V also in C-PCM and a vacuum, 10 runs (32 atoms): 759 to 1,657 s each on 8 vCPUs (AMD EPYC, Intel Xeon).", "relaxation of the lowest candidates by B3LYP-D4 in C-PCM water, in PySCF (17 atoms): 157 s on 8 vCPUs (AMD EPYC).", "vibrations by B3LYP-D4 in C-PCM water, in PySCF (17 atoms): 214 s on 16 vCPUs (AMD EPYC).", "relaxation of the lowest candidates by B3LYP-D4 in C-PCM water, in PySCF, 8 runs (2 to 15 atoms): 12 to 165 s each on 4 vCPUs (AMD EPYC, Intel Xeon).", "vibrations by B3LYP-D4 in C-PCM water, in PySCF, 4 runs (2 to 15 atoms): 7 to 311 s each on 4 vCPUs (AMD EPYC, Intel Xeon).", "search by a learned potential (OrbMol-v2) plus a model of solvation, 2 runs (2 to 8 atoms): 11 to 169 s each on 4 vCPUs (AMD EPYC).", "def2-TZVPD single points in PySCF, in four functionals in SMD water, and in ωB97M-V also in C-PCM and a vacuum, 5 runs (2 to 17 atoms): 11 to 362 s each on 4 vCPUs (AMD EPYC, Intel Xeon)."]}